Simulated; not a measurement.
{"title": "Selective deposition: HfCl₄ [hafnium tetrachloride] on a layer of the inhibitor benzotriazole on bare Cu(111)", "layer": {"each_molecule_binds_by": "benzotriazole → C₆H₄N₃* + ½ H₂", "molecules_in_the_full_cell": 7, "molecules_per_nm2": 4.7, "note": "The layer is taken as given here, whether or not it would form and last at a process's temperature."}, "notation": "A star marks what is bound to the surface, and an inhibitor's group is written as its formula in square brackets.", "series": [{"series": "Selective deposition: HfCl₄ [hafnium tetrachloride] on a layer of benzotriazole on each surface", "what_changes": "the surface"}, {"series": "Selective deposition: each precursor on a layer of benzotriazole on bare Cu(111)", "what_changes": "the precursor"}, {"series": "Selective deposition: HfCl₄ [hafnium tetrachloride] on a layer of each inhibitor on bare Cu(111)", "what_changes": "the inhibitor"}], "method": {"slab": "The slab was cut from the bulk crystal, with 4 atomic layers. The lowest 2 are held at the bulk's places. Its pattern was then repeated in a wider cell. Learned potentials proposed the layer's packing. For this record DFT relaxed all but the 54 held atoms of the slab's 199 (Cu₁₀₈C₄₂H₂₈N₂₁), in a periodic cell of 13.08 by 13.08 Å at 120° (1.48 nm²) that is 30 Å high. Those atoms and that height are the full layer's.", "dft": "Plane-wave PAW DFT, with a cutoff of 510 eV (around which the plane waves fade out), a 2×2 mesh of k-points shifted from Γ by 0.5 and 0.5 of a step, Gaussian smearing of 0.2 eV and a dipole correction. Each gas is one molecule in a box, at the same cutoff. Structures were converged on r²SCAN+rVV10's own forces, to 0.05 eV/Å, or at worst 0.1, unless a doubt says otherwise, by our optimiser, in which a learned potential only chooses the next point. Each energy is then a single point with a search for lower electronic states, magnetic ones included. The values in optB88-vdW and rev-vdW-DF2 are such single points on r²SCAN+rVV10's structures, and not those methods' own minima or saddles.", "search": "The structures were proposed by the potential PET-MAD (PET-MAD-S 1.6, learned from r²SCAN without spin), with D3(BJ) added. For binding, the whole precursor was dropped on the layer from up to 28 starts, and the lowest were briefly annealed with the layer. A reaction's own start counts as bound too, unless the potential's way in to it has a hump that would hinder it. A lower start behind such a hump is noted, or listed as a reaction if it binds by over 1.8 eV. Each search's energies count from the lowest, in DFT, of a few forms of the layer alone, among them any lower one that it had itself made. These reactions were searched, unless a note says otherwise: the sort that is fastest on the clean face and up to two others, at the roomiest places that the layer leaves, and the likeliest of a few sorts of attack on the inhibitor. For each, the precursor was lowered into the layer from up to 28 starts, held with its bonds half made, and annealed. The lowest structures were climbed to saddles, or scanned along those bonds. Where the top was low, the precursor was also drawn back out by stages, to look for a higher point on its way in. DFT then converged the best path's top and its products, but didn't follow the path between them. A saddle has a negative curvature in DFT along the reacting bonds, and may have soft unstable motions besides. Where none was reached, the top is a structure that springs held, without the springs' energy, which can lie above or below the true saddle. Where the way in has a top too, the values are for the one whose free energy at 500 K is estimated to be higher, and each rate takes whichever is higher by its own method and temperature. One search or more was repeated with springs that keep the face's reacting atoms or the attacked inhibitor in place, as its first path had strayed. That can also bar a real path, such as one that pulls an atom out of the face. A second learned potential also annealed some of the best structures, and its structure is used where DFT found that clearly lower. A lower pose or path, or another reaction altogether, may exist.", "states": "All of these are r²SCAN+rVV10's, unless a key names another method. An atom's number is its place in the cell, and a bonded neighbour is any atom within about 1.3 times the sum of the covalent radii, which at a saddle can be a mere contact. Energies count from the surface before the step, with any arriving gas far away. The dipole is the whole cell's, and is positive where its positive end is on top. The room above a site is the mean distance to the inhibitors' nearest heavy atom from points 1.5, 3 and 4.5 Å above it, each counted up to 6 Å. Positions are those of the precursor and the atoms that hold it, with the vacuum along +z.", "rates": "Rates are by transition-state theory, from each named method's energies on r²SCAN+rVV10's structures, with a value for each temperature. The spread is the range of the methods' logarithms. rev-vdW-DF2 and optB88-vdW are close kin, so their agreement shows little. Gases are ideal, with their translation, rigid rotation, symmetry number and spin. Vibrations from the clean face are r²SCAN+rVV10's harmonic ones for the same sort of state without the inhibitor, so they leave out any entropy that crowding takes. Estimated vibrations come from a rule of ours, which turns a gas's rigid motions into soft vibrations and is fitted to calculated ones, so their prefactors are only typical ones. On 919 calculated states, most of them outside that fit, it misses the free energy's thermal part by 12% on average (about 13-fold in a rate at 280 °C), and by far more with bulky ligands, so it's shifted to match a like calculated state where there is one. Every site is taken to cover 0.2 nm², to match the calculated one, to ignore its neighbours and to trap each molecule that strikes it while it's empty. Desorption follows from that by detailed balance. “At once” marks a constant over kT/h, about 10¹³ s⁻¹, where this theory fails and no spread is given. A reaction's rate is how fast an unreacted site is converted for good, if that were its only reaction. A product can fall back until its by-product leaves, or until a further step uses it up, which is assumed to take a second. Only the time that a site spends unreacted is counted, so a rate can exceed that step's. The rate includes the wait for a molecule, so it can't exceed the collisions, and methods that all reach that limit may still differ on the barrier. Tunnelling, other conformers and a weakly bound molecule's free gliding are left out, so the spread isn't the whole error. These are single steps on an ideal face, and not rates of growth."}, "known_errors": ["This method's transition states missed our check against measurements: r²SCAN+rVV10 put 18 of 19, mostly of small molecules on silicon and metals, lower against the gas than experiments do, and was off by 0.38 eV on average (76% of their mean size, or 3.7 decades in a rate at 250 °C), and rev-vdW-DF2 by 0.30 eV (59%). A second check judged r²SCAN+rVV10's mean errors by pass marks that we fixed beforehand. Its measurements are mostly of small molecules, and its desorptions mostly of weakly bound ones, near 200 K. The 55 free-energy barriers to desorption from metals were 22% off, mostly too high, which passes, but is no better than guessing one value for all (rev-vdW-DF2 was 30% off, mostly too low, and misses). Without Au and Ag r²SCAN+rVV10's error is 32%, which would miss. The 31 on bare oxides and graphite were 18% off, which passes (rev-vdW-DF2 was 29% off, and misses). The 20 prefactors of desorption were 1.5 decades off, mostly too high, which only just passes, but is no better than guessing one value for all. The 16 free-energy barriers to a first reaction on metals were 26% off, mostly too low, which misses (rev-vdW-DF2 was 26% off, mostly too low, and misses). The 14 free-energy barriers to a layer's decomposition on metals were 51% off, mostly too high, which misses, and is no better than guessing one value for all (rev-vdW-DF2 was 50% off, and misses). The worst was four times too high, in a perfect layer that left its fragments no free site, and 3 more layers gave no value. The 10 chances that a precursor reacts at a collision were 4.2 decades off, too high in 8, which misses, and is no better than guessing one value for all (rev-vdW-DF2 was 4.0 decades off, too high in 8, and misses). About half of those references are our estimates from the dose that saturates a face, whereas the calculation is for its best site. The 12 chances that H₂ or CH₄ reacts at a collision with a metal were 1.6 decades off, too high in 12, which passes (rev-vdW-DF2 was 1.0 decades off, too high in 10, and passes). The 43 full layers' densities were 27% off, which misses. On metals the outcome was right for 42 of 43 molecules that react on heating, and 18 of 27 that leave whole, which misses. Another 5 of its slowest cases hadn't ended. No rate was checked for a precursor of Mo, Ru or Hf, on a native oxide, or for any precursor on a layer.", "The layer is one packing in a small periodic cell, on an ideal slab, and a missing molecule repeats in every cell. A real layer has a range of gaps, and boundaries and dirt, and can spread aside to make room. A co-reactant can also change it, as by hydrolysing a silane's remaining ligands. So these numbers don't say whether a real film grows. No barrier in a layer has been checked against a measurement.", "Forty cases on layers were searched again, from another seed and with twice the effort. In r²SCAN+rVV10, 76 bound states moved by 0.06 eV on average (5% of the binding), and three were lower by 0.2 to 0.9 eV. 126 reactions' tops moved by 0.15 eV (13% of their mean distance from the gas's level): 12 were lower by 0.2 to 1.3 eV, and 14 higher by 0.2 to 1.0. So the fastest rate at 250 °C moved over a hundredfold on 17 of 75 faces. Both searches share their potentials and their rules for sites, and can miss the same path.", "Outside the rates, energies are electronic ones, extrapolated to no smearing, with no zero-point, thermal or entropy terms and no spin–orbit coupling. They hold for this slab and coverage, and the slab's size wasn't varied for this case.", "These are calculated steps on ideal slabs, and no forecast of whether or where a film grows, even where the methods agree. A rule that we built on such steps called 22 of 50 published cases of selective deposition rightly (44%), where always saying “no selectivity” gets 25."], "on_the_full_layer": {"the_layer_alone": {"room_above_the_roomiest_site_Å": 2.1, "work_function_eV": 3.72, "dipole_e_Å": 1.0}, "binding": {"value": {"quantity": "adsorption energy of the whole precursor, which is negative where it binds", "eV": {"r²SCAN+rVV10": -0.34, "optB88-vdW": -0.44, "rev-vdW-DF2": -0.28}, "agreement": "The slab's 3 methods with dispersion agree on the sign, and span 0.16 eV, or 47% of r²SCAN+rVV10's value."}, "held_by": "no bond or hydrogen bond, going by distances", "shortest_distances_Å": {"its Hf to an inhibitor's H": 3.4}, "height_of_its_Hf_above_the_undisturbed_layer's_highest_heavy_atom_Å": 3.3, "bader_charge_of_the_bound_molecule_e": 0.01}, "reactions": [{"sort": "scission of its Hf–Cl bond", "equation": "HfCl₄ → HfCl₃* + Cl*"}, {"sort": "an attack at the N that anchors the inhibitor, with a ligand going to the face's Cu", "equation": "[C₆H₄N₃]* + HfCl₄ → Cl* + [C₆H₄N₃]HfCl₃*", "outcome": "Its products didn't keep their bonds as DFT relaxed them."}], "rates": {"celsius": [150, 250, 350], "gas_pressure_Pa": 10, "log10_collisions_with_a_site_per_second": [4.2, 4.1, 4.1], "the_whole_molecule": {"vibrations": "estimated", "entropy_of_adsorption_J_per_mol_K_at_250_C_and_1_bar": -164, "desorption": {"log10_rate_constant_per_second": {"r²SCAN+rVV10": ["at once", "at once", "at once"], "rev-vdW-DF2": ["at once", "at once", "at once"], "optB88-vdW": [12.6, "at once", "at once"]}}, "log10_share_of_sites_taken_if_it_did_not_react": {"r²SCAN+rVV10": [-9.6, -10.2, -10.6], "rev-vdW-DF2": [-10.3, -10.7, -11.0], "optB88-vdW": [-8.4, -9.2, -9.8], "spread": [1.9, 1.5, 1.2]}}, "reactions": [{"equation": "HfCl₄ → HfCl₃* + Cl*"}]}}, "on_the_layer_with_one_molecule_missing": {"the_layer_alone": {"room_above_the_roomiest_site_Å": 2.6, "work_function_eV": 3.8, "dipole_e_Å": 0.94}, "binding": {"doubts": ["Some of these results are doubtful; see the notes after them."], "value": {"quantity": "adsorption energy of the whole precursor, which is negative where it binds", "eV": {"r²SCAN+rVV10": -1.59, "optB88-vdW": -1.32, "rev-vdW-DF2": -1.07}, "agreement": "The slab's 3 methods with dispersion agree on the sign, and span 0.52 eV, or 33% of r²SCAN+rVV10's value."}, "held_by": "bonding of its Hf to an inhibitor's N and bonding of its Cl to the face's Cu", "shortest_distances_Å": {"its Cl to the face's Cu": 2.54, "its Hf to an inhibitor's N": 2.25}, "height_of_its_Hf_above_the_undisturbed_layer's_highest_heavy_atom_Å": -2.2, "bader_charge_of_the_bound_molecule_e": -0.06, "notes_on_the_results": {"doubts": ["The search moved inhibitors by up to 3.2 Å across the face, and the energies include that. No barrier to those moves was calculated, so the layer may block more than this shows."]}}, "reactions": [{"sort": "scission of its Hf–Cl bond", "equation": "HfCl₄ → HfCl₃* + Cl*", "outcome": "DFT converged a saddle, which in the learned potential leads from the whole precursor to the products.", "doubts": ["Some of these results are doubtful; see the notes after them."], "values": [{"quantity": "energy of the saddle, from the layer and the gas apart", "eV": {"r²SCAN+rVV10": -0.43, "optB88-vdW": 0.07, "rev-vdW-DF2": 0.15}, "agreement": "The slab's 3 methods with dispersion disagree on the sign, and span 0.58 eV, or 135% of r²SCAN+rVV10's value."}, {"quantity": "barrier, from the bound precursor to the saddle", "eV": {"r²SCAN+rVV10": 1.17, "optB88-vdW": 1.39, "rev-vdW-DF2": 1.23}, "agreement": "The slab's 3 methods with dispersion span 0.22 eV, or 19% of r²SCAN+rVV10's value."}, {"quantity": "that top less the same reaction's on the clean face, each from its own reactants apart, in its own cell and at its own best site, which needn't be the same one", "eV": {"r²SCAN+rVV10": 0.68, "optB88-vdW": 0.78, "rev-vdW-DF2": 0.79}, "agreement": "The slab's 3 methods with dispersion agree on the sign, and span 0.11 eV, or 16% of r²SCAN+rVV10's value."}, {"quantity": "reaction energy with all the products on the surface, from the layer and the gas apart", "eV": {"r²SCAN+rVV10": -0.4, "optB88-vdW": -0.27, "rev-vdW-DF2": -0.01}, "agreement": "The slab's 3 methods with dispersion agree on the sign, and span 0.39 eV, or 98% of r²SCAN+rVV10's value."}], "states": [{"state": "the reaction's top", "energy_eV": -0.43, "lengths_Å": {"Hf187–Cl189": 3.44, "Hf187–Cu87": 2.88, "Cl189–Cu86": 2.69}, "height_of_its_Hf_above_the_undisturbed_layer's_highest_heavy_atom_Å": -3.3, "bonded_neighbours_Å": {"Cu86": "9 Cu at 2.47 to 2.55, Hf187 3.16", "Cu87": "Cl191 2.44, 9 Cu at 2.47 to 2.59, Hf187 2.88", "Hf187": "N126 2.23, Cl188 2.35, Cl191 2.45, Cl190 2.47, Cu91 2.85, Cu87 2.88, Cu86 3.16", "Cl189": "Cu83 2.30, Cu84 2.31"}, "bader_charges_e": {"Cu86": 0.11, "Cu87": -0.02, "Hf187": 2.27, "Cl189": -0.55}, "work_function_eV": 3.63, "dipole_e_Å": 1.07}, {"state": "the products on the surface", "energy_eV": -0.4, "lengths_Å": {"Hf187–Cl189": 4.25, "Hf187–Cu87": 4.84, "Cl189–Cu86": 3.24}, "height_of_its_Hf_above_the_undisturbed_layer's_highest_heavy_atom_Å": -1.2, "bonded_neighbours_Å": {"Cu86": "9 Cu at 2.46 to 2.54", "Cu87": "9 Cu at 2.45 to 2.55", "Hf187": "N126 2.11, Cl191 2.29, Cl190 2.33, Cl188 2.36", "Cl189": "Cu83 2.27, Cu84 2.31, Cu82 2.50"}, "bader_charges_e": {"Cu86": 0.05, "Cu87": 0.08, "Hf187": 2.42, "Cl189": -0.53}, "work_function_eV": 3.59, "dipole_e_Å": 1.11}], "positions_Å": {"the reaction's top": "Cu83 -1.47 2.49 12.08; Cu84 0.70 3.78 12.07; Cu85 2.94 4.99 12.08; Cu86 0.75 1.24 12.16; Cu87 2.87 2.48 12.12; Cu90 0.72 -1.27 12.14; Cu91 2.90 0.01 12.11; N126 4.78 1.55 15.24; Hf187 2.64 1.21 14.69; Cl188 1.83 1.77 16.83; Cl189 -0.25 2.93 13.99; Cl190 0.68 -0.28 14.42; Cl191 2.94 3.61 14.28"}, "notes_on_the_results": {"doubts": ["The search moved inhibitors by up to 2.5 Å across the face, and the energies include that. No barrier to those moves was calculated, so the layer may block more than this shows."]}}, {"sort": "an attack at the N that anchors the inhibitor, with a ligand going to the face's Cu", "equation": "[C₆H₄N₃]* + HfCl₄ → Cl* + [C₆H₄N₃]HfCl₃*", "outcome": "Its products didn't keep their bonds as DFT relaxed them."}], "rates": {"celsius": [150, 250, 350], "gas_pressure_Pa": 10, "log10_collisions_with_a_site_per_second": [4.2, 4.1, 4.1], "the_whole_molecule": {"vibrations": "estimated", "entropy_of_adsorption_J_per_mol_K_at_250_C_and_1_bar": -171, "desorption": {"log10_prefactor_per_second_at_250_C": 16.8, "arrhenius_activation_energy_eV_at_250_C": {"r²SCAN+rVV10": 1.53, "rev-vdW-DF2": 1.01, "optB88-vdW": 1.25}, "log10_rate_constant_per_second": {"r²SCAN+rVV10": [-1.4, 2.1, 4.5], "rev-vdW-DF2": [4.8, 7.1, 8.7], "optB88-vdW": [1.9, 4.8, 6.7], "spread": [6.2, 5.0, 4.2]}}, "log10_share_of_sites_taken_if_it_did_not_react": {"r²SCAN+rVV10": [0.0, 0.0, -0.5], "rev-vdW-DF2": [-0.7, -3.0, -4.6], "optB88-vdW": [0.0, -0.7, -2.6], "spread": [0.7, 3.0, 4.1]}}, "reactions": [{"equation": "HfCl₄ → HfCl₃* + Cl*", "note": "By r²SCAN+rVV10 at 150 °C its product mostly falls back, so its rate rests on the assumed further step, and would be higher if that is quicker, as when its parts move apart on the metal or one of them desorbs.", "vibrations": "from the clean face and estimated", "over_its_transition_state_from_the_bound_molecule": {"log10_prefactor_per_second_at_250_C": 13.1, "arrhenius_activation_energy_eV_at_250_C": {"r²SCAN+rVV10": 1.21, "rev-vdW-DF2": 1.27, "optB88-vdW": 1.44}, "log10_rate_constant_per_second": {"r²SCAN+rVV10": [-1.3, 1.4, 3.3], "rev-vdW-DF2": [-2.0, 0.9, 2.8], "optB88-vdW": [-4.0, -0.7, 1.5], "spread": [2.7, 2.1, 1.8]}}, "log10_reverse_rate_constant_per_second": {"r²SCAN+rVV10": [12.5, 12.5, 12.4], "rev-vdW-DF2": [10.3, 10.6, 10.9], "optB88-vdW": [8.1, 8.9, 9.4], "spread": [4.4, 3.6, 3.0]}, "log10_rate_of_first_reaching_its_product_per_site_per_second": {"r²SCAN+rVV10": [-1.3, 1.4, 2.8], "rev-vdW-DF2": [-2.7, -2.1, -1.7], "optB88-vdW": [-4.0, -1.5, -1.1], "spread": [2.7, 3.5, 4.5]}, "log10_rate_per_site_per_second": {"r²SCAN+rVV10": [-13.8, -11.0, -9.6], "rev-vdW-DF2": [-13.0, -12.8, -12.6], "optB88-vdW": [-12.1, -10.3, -10.5], "spread": [1.7, 2.5, 3.0]}}]}}, "run_times": ["annealing of the layer with the learned potential PET-MAD and D3(BJ), 2 runs (186 to 199 atoms): 500 to 932 s each on 16 vCPUs (Intel Xeon).", "search for the precursor's poses on the layer with the learned potential PET-MAD and D3(BJ), 2 runs (191 to 204 atoms): 802 to 964 s each on 16 vCPUs (Intel Xeon).", "search for the precursor's reaction in the layer with the learned potential PET-MAD and D3(BJ), 5 runs (191 to 204 atoms): 4,567 to 5,712 s each on 16 vCPUs (Intel Xeon).", "r²SCAN+rVV10 relaxation of a molecule in the DFT code, with the learned potential PET-MAD choosing the steps (5 atoms): 25 s on 8 vCPUs (AMD EPYC).", "r²SCAN+rVV10 single point of a molecule in the DFT code, with a search for lower electronic states (5 atoms): 30 s on 8 vCPUs (AMD EPYC).", "r²SCAN+rVV10 relaxation, with the learned potential PET-MAD choosing the steps, 14 runs (186 to 204 atoms): 86 to 1,424 s each on 16 vCPUs (AMD EPYC, Intel Xeon).", "anneals by molecular dynamics, and relaxations with a learned potential, and not DFT, 6 runs (191 to 204 atoms): 59 to 184 s each on one shared H100.", "a run of the DFT code that needed more memory, 16 runs (191 to 204 atoms): 863 to 5,441 s each on 16 vCPUs (AMD EPYC, Intel Xeon).", "r²SCAN+rVV10 single point, with a search for lower electronic states, 2 runs (191 to 204 atoms): 861 to 960 s each on 32 vCPUs (AMD EPYC).", "r²SCAN+rVV10 single point, with a search for lower electronic states, 8 runs (186 to 204 atoms): 1,313 to 3,167 s each on 16 vCPUs (AMD EPYC, Intel Xeon).", "r²SCAN+rVV10 search for a saddle in the DFT code, with the learned potential PET-MAD choosing the steps, 4 runs (191 to 204 atoms): 425 to 7,057 s each on 16 vCPUs (AMD EPYC, Intel Xeon).", "rev-vdW-DF2 single point, with a search for lower electronic states, 3 runs (186 to 199 atoms): 659 to 1,009 s each on 16 vCPUs (AMD EPYC).", "optB88-vdW single point, with a search for lower electronic states, 3 runs (186 to 199 atoms): 620 to 4,258 s each on 16 vCPUs (AMD EPYC, Intel Xeon).", "rev-vdW-DF2 single point of a molecule in the DFT code, with a search for lower electronic states (5 atoms): 24 s on 8 vCPUs (AMD EPYC).", "optB88-vdW single point of a molecule in the DFT code, with a search for lower electronic states (5 atoms): 24 s on 8 vCPUs (AMD EPYC).", "rev-vdW-DF2 single point, with a search for lower electronic states, 7 runs (191 to 204 atoms): 451 to 1,616 s each on 32 vCPUs (AMD EPYC, Intel Xeon).", "optB88-vdW single point, with a search for lower electronic states, 7 runs (191 to 204 atoms): 478 to 823 s each on 32 vCPUs (AMD EPYC, Intel Xeon).", "r²SCAN+rVV10 held relaxation, with the learned potential PET-MAD choosing the steps (191 atoms): 273 s on 16 vCPUs (Intel Xeon)."]}